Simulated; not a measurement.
{"formula": "LiNdP4N8", "space_group": "Pnma", "property": "lattice thermal conductivity", "of": {"temperature_K": 600}, "method": {"name": "the phonons' Boltzmann equation with three-phonon, four-phonon and isotope scattering, and wave-like tunnelling between branches, on forces from r²SCAN", "program": "Our DFT code, phono3py 4.13 and FourPhonon 1.3, with our own scripts for the force constants", "known_error": "In our test of r²SCAN near 300 K on 44 crystals that are bonded in three dimensions, it lay typically 13% above single crystals' measured values and 50% above polycrystals', and one in ten was off by a factor of 2."}, "notes": ["The crystal is taken as perfectly ordered, and any mixing of its elements on one kind of site, as in a solid solution, would usually lower the conductivity, and greatly if their masses differ widely.", "The conductivity is a mean over directions, for the perfect lattice as it is at 0 K, whether or not that survives to this temperature.", "The force constants were fitted to the forces in 36 randomly displaced supercells, with Born charges found by perturbation theory in our DFT code with r²SCAN.", "The strongest bonds set the cubic forces' share, which says little of a loosely held atom.", "The carriers' medians are weighted by the heat that each mode carries, and that of the free path needn't be the product of the other two. These medians follow whichever modes still carry the heat, so more scattering can raise them.", "Branches are counted from the lowest at each wavevector.", "The phonons' mesh has 75 wavevectors, and a listed mode's share of the heat is that of all its equivalent wavevectors together. The modes nearest Γ also stand for the longer waves that the mesh misses, so their shares, and those of the lowest frequencies, depend on the mesh.", "Tunnelling between branches is in the conductivity, and is left out of the shares of the heat and of the medians.", "The 4f levels of Nd, which scatter phonons and hold heat in a real crystal, are left out.", "An element's sites are numbered in the order in which the structure lists them.", "Wavevectors q are in the reciprocal axes of the conventional cell.", "Our tests of these vibrations against measurement had no crystal with a partly filled 4f shell in the core.", "The remaining notes are on the crystal's structure and ground state.", "Nd is calculated as trivalent, with its 4f electrons held in the core, so their moment and levels are left out. Its PAW file is pslibrary's, regenerated with an added f projector that was set by agreement with VASP.", "The gap in r²SCAN is usually too narrow, but the 4f levels that are left out, above all Pr's and Tb's, can really lie inside a wide gap, and make the real one narrower still."], "caution": "Some of these results are doubtful; see the notes after them.", "structure": {"cell": {"a": 8.745, "b": 7.881, "c": 9.135}, "sites": [["Li", "4c", 0.0531, 0.25, 0.0658], ["Nd", "4c", 0.4138, 0.25, 0.0855], ["P", "8d", 0.0704, 0.5628, 0.1908], ["P", "8d", 0.2289, 0.5591, 0.918], ["N", "4c", 0.199, 0.25, 0.42], ["N", "4c", 0.4766, 0.25, 0.6388], ["N", "8d", 0.0763, 0.5661, 0.8171], ["N", "8d", 0.1296, 0.5571, 0.3593], ["N", "8d", 0.1971, 0.0252, 0.0788]], "relaxed_in": "r²SCAN", "starting_structure": "a calculated one from the Materials Project"}, "values": {"conductivity_W_per_m_K": 4.8, "conductivity_by_axis_W_per_m_K": null, "isotopically_pure_conductivity_W_per_m_K": 4.9, "conductivity_in_100_nm_grains_W_per_m_K": 3.5, "frequency_below_which_heat_is_carried_in_100_nm_grains_cm-1": {"50%": 86, "90%": 478}, "percent_of_heat_by_the_lowest_three_branches_in_100_nm_grains": 55, "lattice_thermal_diffusivity_mm2_per_s": 1.6, "isochoric_heat_capacity_MJ_per_m3_K": 3.06, "heat_carriers": {"median_free_path_nm": 38, "median_speed_km_per_s": 3.6, "median_lifetime_ps": 9.1, "percent_of_heat_capacity_that_carries_half_the_heat": 0.36}, "frequency_below_which_heat_is_carried_cm-1": {"50%": 73, "90%": 345}, "percent_of_heat_by_frequency_cm-1": {"0 to 100": 69, "100 to 200": 12, "200 to 300": 6, "300 to 400": 4, "400 to 500": 2, "500 to 600": 2, "over 600": 5}, "percent_of_heat_by_branch": {"1": 25, "2": 32, "3": 13, "4": 0, "5": 0, "6": 0, "7 to 168": 30}, "modes_that_carry_the_most_heat": [{"branch": 2, "at": "q = (1/5, 0, 0)", "equivalent_wavevectors": 2, "frequency_cm-1": 40, "speed_km_per_s": 4.9, "lifetime_ps": 59, "percent_of_heat": 8.5}, {"branch": 3, "at": "q = (1/5, 0, 0)", "equivalent_wavevectors": 2, "frequency_cm-1": 60, "speed_km_per_s": 7.4, "lifetime_ps": 15, "percent_of_heat": 5.0}, {"branch": 2, "at": "q = (1/5, 1/5, 0)", "equivalent_wavevectors": 4, "frequency_cm-1": 57, "speed_km_per_s": 4.5, "lifetime_ps": 18, "percent_of_heat": 4.4}, {"branch": 2, "at": "q = (0, 0, 1/3)", "equivalent_wavevectors": 2, "frequency_cm-1": 60, "speed_km_per_s": 4.2, "lifetime_ps": 19, "percent_of_heat": 3.8}, {"branch": 1, "at": "q = (1/5, 1/5, 0)", "equivalent_wavevectors": 4, "frequency_cm-1": 57, "speed_km_per_s": 4.6, "lifetime_ps": 15, "percent_of_heat": 3.8}, {"branch": 1, "at": "q = (1/5, 0, 0)", "equivalent_wavevectors": 2, "frequency_cm-1": 32, "speed_km_per_s": 4.1, "lifetime_ps": 35, "percent_of_heat": 3.6}, {"branch": 3, "at": "q = (0, 1/5, 0)", "equivalent_wavevectors": 2, "frequency_cm-1": 74, "speed_km_per_s": 7.4, "lifetime_ps": 9.4, "percent_of_heat": 3.6}, {"branch": 1, "at": "q = (0, 1/5, 0)", "equivalent_wavevectors": 2, "frequency_cm-1": 37, "speed_km_per_s": 4.1, "lifetime_ps": 29, "percent_of_heat": 3.5}], "heat_capacity_weighted_anharmonic_linewidth_percent_of_frequency": 1.7, "cubic_forces_at_classical_thermal_displacements_percent_of_harmonic": 16, "four_phonon_percent_of_heat_carrying_phonons_scattering": 8, "tunnelling_percent_of_conductivity": 17}, "ground_state": {"method": "r²SCAN", "program": "our DFT code", "energy_above_hull_meV_per_atom": 0, "magnetic_order_without_4f_moments": "none"}, "notes_on_the_results": {"notes": ["The values by direction aren't settled, since the mesh of phonons is too coarse for them.", "The conductivity would be 8% higher without four-phonon scattering, and unchanged in the relaxation-time approximation.", "Our own correction for the longest sound waves, which phono3py's mesh samples poorly, gives 15% of the conductivity.", "The grains' walls are taken to scatter every phonon. The conductivity in grains includes 0.84 W/(m K) of tunnelling, which was calculated again with the walls' scattering added to the modes' widths.", "Tunnelling isn't calculated again for the mean values without four-phonon scattering and with one isotope of each element, but is held at 0.84 W/(m K).", "By the fitted force constants, the lowest optical mode at Γ is 95 cm⁻¹, with 43% of its kinetic energy on N (27% on N4), 29% on Nd and 28% on P (17% on P2 and 11% on P1); and the lowest mode of the waves that double the cell, at q = (1/2, 0, 0), is 73 cm⁻¹, moving the atoms mostly along b, with 66% of its kinetic energy on Nd, 17% on P and 16% on N. A mode can be low because its atoms are heavy, so these shares needn't show which atom is held most loosely.", "A separate calculation of its harmonic spectrum, by frozen waves, found no imaginary mode at its own wavevectors."]}, "run_times": {"this_property": ["Drawing of randomly displaced supercells: 5 s on 4 vCPUs (AMD EPYC).", "Our DFT code, r²SCAN single point, 40 runs: from 9 s (224 atoms, 1 k-point) to 80 s (280 atoms, 4 k-points) on 16 vCPUs, summing to 17 min.", "Our DFT code, r²SCAN DFPT permittivity and Born charges with their ground state (56 atoms, 3×3×3 k-mesh, 4×4×4 k-mesh for the field's response in a reduced basis): 6.0 min on 16 vCPUs (AMD EPYC).", "phono3py and FourPhonon, phonon Boltzmann transport with three-phonon scattering and randomly sampled four-phonon processes, after a fit of force constants to given forces (56 atoms, 75 three-phonon q-points): 12 min on 16 vCPUs (AMD EPYC).", "Together these used 9.5 vCPU-hours."]}}